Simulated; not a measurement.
{"formula": "C6H3KN8O9", "space_group": "P-1", "property": "electric field gradients and quadrupole couplings", "method": {"name": "r²SCAN+rVV10", "program": "dft", "known_error": "In our tests on 74 crystals, 83 quadrupole couplings of various elements lay typically 10% from the measured ones, and within 25% four times in five, though small ones can be far off."}, "notes": ["The gradients are for atoms at rest. Vzz is the tensor's principal value of largest size. A coupling is the size of eQVzz/h, for the isotope's tabulated quadrupole moment Q (Stone, IAEA, INDC(NDS)-0833, 2021). A site's number counts its element's sites in the structure's order.", "Our tests had no ²H, and no ¹⁴N in a molecule. Where water or a CH₃, NH₃ or NH₄ group turns, a measured coupling is an average, and can be far smaller.", "The remaining notes are on the crystal's structure and ground state.", "The gap in r²SCAN+rVV10 is typically 20 to 30% too narrow, by our tests."], "caution": "Some of these results are doubtful; see the notes after them.", "structure": {"cell": {"a": 7.259, "b": 8.772, "c": 10.548, "alpha": 107.11, "beta": 93.77, "gamma": 109.57}, "sites": [["K", "2i", 0.0217, 0.2637, 0.431], ["C", "2i", 0.0436, 0.222, 0.9501], ["C", "2i", 0.1156, 0.2225, 0.0772], ["C", "2i", 0.1619, 0.8307, 0.058], ["C", "2i", 0.3243, 0.8588, 0.1601], ["C", "2i", 0.3371, 0.7766, 0.254], ["C", "2i", 0.4702, 0.1282, 0.6703], ["O", "2i", 0.0709, 0.1851, 0.7315], ["O", "2i", 0.0541, 0.54, 0.1723], ["O", "2i", 0.1966, 0.6157, 0.3807], ["O", "2i", 0.2234, 0.0341, 0.4884], ["O", "2i", 0.2188, 0.5764, 0.6485], ["O", "2i", 0.3148, 0.3835, 0.887], ["O", "2i", 0.3465, 0.3002, 0.2646], ["O", "2i", 0.4096, 0.3051, 0.5661], ["O", "2i", 0.4393, 0.2561, 0.0693], ["N", "2i", 0.0308, 0.8287, 0.8584], ["N", "2i", 0.152, 0.2671, 0.8497], ["N", "2i", 0.1952, 0.8585, 0.9404], ["N", "2i", 0.1884, 0.6364, 0.2707], ["N", "2i", 0.3153, 0.263, 0.1412], ["N", "2i", 0.3625, 0.1582, 0.5675], ["N", "2i", 0.3752, 1.0035, 0.7166], ["N", "2i", 0.5003, 0.0108, 0.8197], ["H", "2i", 0.1792, 0.5541, 0.729], ["H", "2i", 0.3314, 0.9029, 0.9089], ["H", "2i", 0.3627, 0.6185, 0.6668]], "relaxed_in": "r²SCAN+rVV10", "starting_structure": "a measured one from the Crystallography Open Database"}, "values": {"sites": {"K": {"Vzz_1e21_V_per_m2": 1.37, "asymmetry": 0.98, "isotope": "39K", "quadrupole_coupling_size_MHz": 2.0, "highest_NQR_line_MHz": 1.15}, "C1": {"Vzz_1e21_V_per_m2": 2.19, "asymmetry": 0.03}, "C2": {"Vzz_1e21_V_per_m2": 1.75, "asymmetry": 0.3}, "C3": {"Vzz_1e21_V_per_m2": -1.79, "asymmetry": 0.2}, "C4": {"Vzz_1e21_V_per_m2": 0.81, "asymmetry": 0.68}, "C5": {"Vzz_1e21_V_per_m2": 2.43, "asymmetry": 0.13}, "C6": {"Vzz_1e21_V_per_m2": 1.8, "asymmetry": 0.46}, "O1": {"Vzz_1e21_V_per_m2": -21.9, "asymmetry": 0.71, "isotope": "17O", "quadrupole_coupling_size_MHz": 13.6, "highest_NQR_line_MHz": 3.76}, "O2": {"Vzz_1e21_V_per_m2": -21.0, "asymmetry": 0.86, "isotope": "17O", "quadrupole_coupling_size_MHz": 13.0, "highest_NQR_line_MHz": 3.51}, "O3": {"Vzz_1e21_V_per_m2": -22.3, "asymmetry": 0.69, "isotope": "17O", "quadrupole_coupling_size_MHz": 13.8, "highest_NQR_line_MHz": 3.84}, "O4": {"Vzz_1e21_V_per_m2": -21.4, "asymmetry": 0.76, "isotope": "17O", "quadrupole_coupling_size_MHz": 13.3, "highest_NQR_line_MHz": 3.65}, "O5": {"Vzz_1e21_V_per_m2": -15.0, "asymmetry": 0.81, "isotope": "17O", "quadrupole_coupling_size_MHz": 9.27, "highest_NQR_line_MHz": 2.53}, "O6": {"Vzz_1e21_V_per_m2": -22.8, "asymmetry": 0.57, "isotope": "17O", "quadrupole_coupling_size_MHz": 14.1, "highest_NQR_line_MHz": 4.0}, "O7": {"Vzz_1e21_V_per_m2": -21.4, "asymmetry": 0.74, "isotope": "17O", "quadrupole_coupling_size_MHz": 13.3, "highest_NQR_line_MHz": 3.66}, "O8": {"Vzz_1e21_V_per_m2": -22.2, "asymmetry": 0.64, "isotope": "17O", "quadrupole_coupling_size_MHz": 13.7, "highest_NQR_line_MHz": 3.86}, "O9": {"Vzz_1e21_V_per_m2": -22.7, "asymmetry": 0.6, "isotope": "17O", "quadrupole_coupling_size_MHz": 14.1, "highest_NQR_line_MHz": 3.98}, "N1": {"Vzz_1e21_V_per_m2": -9.02, "asymmetry": 0.55, "Vzz_axis": "at 38° to its shortest bond (to C)", "isotope": "14N", "quadrupole_coupling_size_MHz": 4.46, "highest_NQR_line_MHz": 3.96}, "N2": {"Vzz_1e21_V_per_m2": -1.25, "asymmetry": 0.61, "Vzz_axis": "at 61° to its shortest bond (to O)", "isotope": "14N", "quadrupole_coupling_size_MHz": 0.62, "highest_NQR_line_MHz": 0.559}, "N3": {"Vzz_1e21_V_per_m2": 5.5, "asymmetry": 0.6, "Vzz_axis": "at 80° to the line to its nearest atom, an H", "isotope": "14N", "quadrupole_coupling_size_MHz": 2.72, "highest_NQR_line_MHz": 2.45}, "N4": {"Vzz_1e21_V_per_m2": -1.81, "asymmetry": 0.53, "Vzz_axis": "at 59° to its shortest bond (to O)", "isotope": "14N", "quadrupole_coupling_size_MHz": 0.895, "highest_NQR_line_MHz": 0.789}, "N5": {"Vzz_1e21_V_per_m2": -1.45, "asymmetry": 0.65, "Vzz_axis": "at 59° to its shortest bond (to O)", "isotope": "14N", "quadrupole_coupling_size_MHz": 0.717, "highest_NQR_line_MHz": 0.654}, "N6": {"Vzz_1e21_V_per_m2": -1.63, "asymmetry": 0.51, "Vzz_axis": "at 59° to its shortest bond (to O)", "isotope": "14N", "quadrupole_coupling_size_MHz": 0.808, "highest_NQR_line_MHz": 0.708}, "N7": {"Vzz_1e21_V_per_m2": -9.25, "asymmetry": 0.31, "Vzz_axis": "at 43° to its shortest bond (to C)", "isotope": "14N", "quadrupole_coupling_size_MHz": 4.57, "highest_NQR_line_MHz": 3.79}, "N8": {"Vzz_1e21_V_per_m2": -7.81, "asymmetry": 0.6, "Vzz_axis": "at 66° to its shortest bond (to N)", "isotope": "14N", "quadrupole_coupling_size_MHz": 3.86, "highest_NQR_line_MHz": 3.47}, "H1": {"Vzz_1e21_V_per_m2": 4.18, "asymmetry": 0.11, "isotope": "2H", "quadrupole_coupling_size_MHz": 0.289, "highest_NQR_line_MHz": 0.225}, "H2": {"Vzz_1e21_V_per_m2": 2.19, "asymmetry": 0.22, "isotope": "2H", "quadrupole_coupling_size_MHz": 0.151, "highest_NQR_line_MHz": 0.122}, "H3": {"Vzz_1e21_V_per_m2": 4.02, "asymmetry": 0.12, "isotope": "2H", "quadrupole_coupling_size_MHz": 0.278, "highest_NQR_line_MHz": 0.217}}}, "ground_state": {"method": "r²SCAN+rVV10", "program": "dft", "energy_above_hull_meV_per_atom": 666, "magnetic_order": "none"}, "notes_on_the_results": {"notes": ["By Löwdin's projections, N1's p orbital along the axis of Vzz holds 1.52 electrons, and the two across it 1.10 each on average; N7's p orbital along the axis of Vzz holds 1.54 electrons, and the two across it 1.10 each on average; N8's p orbital along the axis of Vzz holds 1.50 electrons, and the two across it 1.13 each on average. These counts move charge from anions to cations, so they compare only between sites with like neighbours, and to about 0.03 electron. In our tests such counts followed large changes of a gradient, but not always those of about 10%.", "Where the asymmetry is near 1, Vzz's sign and axis say little.", "The remaining notes are on the crystal's structure and ground state.", "Its volume ends 7% smaller than in the measured structure from which it began."]}, "run_times": {"this_property": ["r²SCAN+rVV10 single point with electric field gradients (54 atoms, 72 k-points): 36 s on 16 vCPUs (AMD EPYC).", "r²SCAN+rVV10 single point (54 atoms, 72 k-points): 57 s on 16 vCPUs (AMD EPYC).", "Together these used 25 vCPU-minutes."]}}